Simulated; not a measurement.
{"formula": "YbPu(BO3)2", "space_group": "R-3", "property": "band gap", "method": {"name": "HSE06, without phonons or spin–orbit coupling", "program": "dft", "known_error": "We have no test on such magnets, and in our tests on four magnetic dioxides of actinides HSE06 missed the measured gap by 0.3 eV on average."}, "notes": ["The least direct gap is taken within one spin.", "HSE06's band edges were sought on its k-mesh, at points where the ground state's bands lie at or near their edges, and where its own levels pointed to a narrower gap. So a place that symmetry doesn't fix is usually taken from those bands, and is only rough.", "HSE06 with spin–orbit coupling isn't set up here for magnets.", "Spin–orbit coupling, which is left out, splits a partly filled f shell, and may change this gap markedly.", "Coordinates of k are in the reciprocal axes of the conventional cell.", "The remaining notes are on the crystal's structure and ground state.", "r²SCAN binds trivalent Yb too weakly, by about 0.6 eV for each Yb atom beyond its usual error, and divalent YbCl₂ by 0.4, in our tests against measurement. It also puts Yb's filled 4f levels too high, which narrows the gap of a compound of divalent Yb or closes it.", "A partly filled 5f shell has several states in r²SCAN, and a calculation can end in one that is up to 0.1 eV per atom above the lowest, with another gap and another ranking of the magnetic orders.", "r²SCAN can give a metal moments that are too large, or that the real one lacks, and can choose the wrong order."], "caution": "Some of these results are doubtful; see the notes after them.", "structure": {"cell": {"a": 4.991, "c": 17.094}, "sites": [["Yb", "3a", 0, 0, 0], ["Pu", "3b", 0, 0, 0.5], ["B", "6c", 0, 0, 0.2527], ["O", "18f", -0.0017, 0.2752, 0.2521]], "relaxed_in": "r²SCAN", "starting_structure": "a calculated one from the Alexandria database"}, "values": {"band_gap_eV": 1.39, "gap_type": "indirect, but nearly direct", "valence_top_at": "near k = (0.29, 0.29, 0.75)", "conduction_bottom_at": "near k = (0.43, 0, 0.75)", "least_direct_gap_eV": 1.4, "least_direct_gap_at": "near k = (0.43, 0.14, 0.5)", "band_gap_with_spin_orbit_eV": null}, "ground_state": {"method": "r²SCAN", "program": "dft", "energy_above_hull_meV_per_atom": 6, "band_gap_eV": 0.0, "band_gap_with_spin_orbit_eV": 0.0, "magnetic_order": "ferrimagnetic"}, "notes_on_the_results": {"notes": ["Both edges belong to the majority spin.", "HSE06's state is the lower of two that were found with the d or f orbitals filled differently, by 1 meV per atom.", "The structure was relaxed as a metal's, since r²SCAN leaves it no gap.", "The remaining notes are on the crystal's structure and ground state.", "The ground state's moments on plutonium are the spins alone, without the orbital moments that spin–orbit coupling brings. The real moments on plutonium, and their order, may be quite different, or they may vanish.", "r²SCAN puts the filled 5f levels of plutonium too high and the empty ones too low, which can close a gap, and then makes its magnetic order unreliable. Such salts are usually insulators, so the real crystal may well have a gap.", "Spin–orbit coupling takes the ground state's density of states at the Fermi level from 0.85 to 1.03 per eV per atom. So large a change may come from a sharp peak, and is then unreliable."]}, "run_times": {"this_property": ["HSE06 single point with band energies, 2 runs (10 atoms, 196 k-points, bands at 6 k-points, spin-polarised): 18 to 39 min each on 16 vCPUs (Intel Xeon).", "PBEsol+U single point, 2 runs (10 atoms, 25 k-points, spin-polarised): 43 s to 2.3 min each on 4 vCPUs (Intel Xeon).", "PBEsol+U search for the lowest filling of the orbitals (10 atoms, 25 k-points, spin-polarised, light settings): 1.8 min on 4 vCPUs (Intel Xeon).", "HSE06 single point with band energies, with its SCF unconverged (10 atoms, 196 k-points, bands at 6 k-points, spin-polarised): 4.0 min on 16 vCPUs (Intel Xeon).", "Together these used 16 vCPU-hours."]}}